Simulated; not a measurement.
{"series": "Capture at the (0/-1) level of defects on a site of O in bixbyite Sc₂O₃", "what_changes": "the atom that is put in", "about": "These values are gathered from the members' own records, and the series may have further members that aren't given here. A pair of members is compared in the methods that have both. The methods disagree on it if two put it in opposite orders, each by more than any stated margin, and it's otherwise too close to tell if one is within that margin. Signs are counted likewise. A percentage is null where the mean size is within the margin. Agreement between methods doesn't show that they're right.", "quantities": [{"quantity": "the level above the valence band, in eV", "methods_and_checks": ["DFT, in supercells of 120 to 224 sites, with the screened hybrid HSE06, r²SCAN with 1/ε∞ of exact exchange (DD-r²SCAN), the middle-range hybrid HISS and plain r²SCAN. Each has its own band edges and its own curves, along the line between the two charges' minima. A small v is a vacancy. HSE06's levels passed their lab check, missing 55 measured ones, mostly in Si, Ge and GaN, by 0.13 eV on average (10% of the gap), while HISS's and r²SCAN's failed it. HSE06's differences within a host missed by 0.14 eV, nearly their own mean size, its only three in oxides were about 0.4 eV too shallow, and no gate oxide or silicon nitride was checked."], "members": [{"member": "v_O", "note": "It's outside the gap in r²SCAN.", "HSE06": 5.45, "DD-r²SCAN": 6.02, "HISS": 6.21, "r²SCAN": 4.54}, {"member": "N_O", "HSE06": 2.19, "DD-r²SCAN": 2.84, "HISS": 2.93, "r²SCAN": 1.46}, {"member": "F_O", "note": "It's outside the gap in r²SCAN.", "HSE06": 5.38, "DD-r²SCAN": 6.03, "HISS": 6.18, "r²SCAN": 4.56}], "agreement": {"margin": 0.03, "all methods": {"on_each_member's_sign": {"agree": 3, "disagree": 0}, "on_each_pair's_order": {"agree": 2, "disagree": 0, "too_close_to_tell": 1}}, "DD-r²SCAN against HSE06": {"on_each_member's_sign": {"agree": 3, "disagree": 0}, "on_each_pair's_order": {"agree": 2, "disagree": 0, "too_close_to_tell": 1}, "mean_difference": 0.623, "mean_absolute_difference_as_percent_of_the_mean_size": 14.4, "mean_absolute_difference_in_changes_between_members_as_percent_of_their_mean_size": 2.5}, "HISS against HSE06": {"on_each_member's_sign": {"agree": 3, "disagree": 0}, "on_each_pair's_order": {"agree": 2, "disagree": 0, "too_close_to_tell": 1}, "mean_difference": 0.767, "mean_absolute_difference_as_percent_of_the_mean_size": 17.7, "mean_absolute_difference_in_changes_between_members_as_percent_of_their_mean_size": 1.8}, "r²SCAN against HSE06": {"on_each_member's_sign": {"agree": 3, "disagree": 0}, "on_each_pair's_order": {"agree": 2, "disagree": 0, "too_close_to_tell": 1}, "mean_difference": -0.82, "mean_absolute_difference_as_percent_of_the_mean_size": 18.9, "mean_absolute_difference_in_changes_between_members_as_percent_of_their_mean_size": 5.5}}}, {"quantity": "the mean of the two charges' relaxation energies, in eV", "methods_and_checks": ["DFT, in supercells of 120 to 224 sites, with the screened hybrid HSE06, r²SCAN with 1/ε∞ of exact exchange (DD-r²SCAN), the middle-range hybrid HISS and plain r²SCAN. Each has its own band edges and its own curves, along the line between the two charges' minima. A small v is a vacancy. These missed their lab check: 20 in HSE06, mostly in GaN, were too large by 0.17 eV on average (53% of their mean), as an offset and not a factor, though changes within a host were good to 28%."], "members": [{"member": "v_O", "note": "r²SCAN's rests on an extended curve.", "HSE06": 0.73, "DD-r²SCAN": 0.79, "HISS": 0.81, "r²SCAN": 0.63}, {"member": "N_O", "DD-r²SCAN": 1.21, "HISS": 1.26, "r²SCAN": 1.03}, {"member": "F_O", "note": "r²SCAN's rests on an extended curve.", "HSE06": 0.92, "DD-r²SCAN": 0.97, "HISS": 1.01, "r²SCAN": 0.73}]}, {"quantity": "the classical barrier to capturing an electron, in eV, where the level is in the gap and the curves give one under 2.5", "methods_and_checks": ["DFT, in supercells of 120 to 224 sites, with the screened hybrid HSE06, r²SCAN with 1/ε∞ of exact exchange (DD-r²SCAN), the middle-range hybrid HISS and plain r²SCAN. Each has its own band edges and its own curves, along the line between the two charges' minima. A small v is a vacancy. These missed their lab check: half of 16 in HSE06 were 0.12 to 2.3 eV where the measured activation energy is under 0.09, so a high one doesn't show that the real capture is slow."], "members": [{"member": "v_O", "HSE06": 0.08, "DD-r²SCAN": 0.0, "HISS": 0.04}, {"member": "N_O"}, {"member": "F_O", "DD-r²SCAN": 0.02, "HISS": 0.07}]}]}